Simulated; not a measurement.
{"formula": "LaMgAuSn", "space_group": "F-43m", "property": "Bader charges", "method": {"name": "r²SCAN, with Bader's analysis of the density", "program": "our DFT code", "known_error": "In our tests on over 100 crystals, our DFT code's and VASP's mean charges of an element differed by 0.01 e in the median, and by about 0.3 e at most, in perchlorates, where our DFT code's match a calculation with all the electrons."}, "notes": ["A Bader charge is not an oxidation state: in a salt it's usually smaller, and in an alloy it also counts how the atoms share the space.", "Our own script averages the atoms' charges, and gives any maximum of the density on a bond between two like atoms of a non-metal or metalloid to those atoms.", "Electrons between the atoms, as in an electride, count as an atom's unless the density has a maximum there.", "The values leave out spin–orbit coupling."], "structure": {"cell": {"a": 7.372}, "sites": [["La", "4a", 0, 0, 0], ["Mg", "4b", 0.5, 0.5, 0.5], ["Au", "4c", 0.25, 0.25, 0.25], ["Sn", "4d", 0.75, 0.75, 0.75]], "relaxed_in": "r²SCAN", "starting_structure": "a calculated one from the Alexandria database"}, "values": {"mean_charges_e": {"La": 1.44, "Mg": 1.49, "Au": -1.44, "Sn": -1.49}, "mean_basin_volumes_Å3": {"La": 22.2, "Mg": 8.0, "Au": 32.6, "Sn": 37.3}}, "ground_state": {"method": "r²SCAN", "program": "our DFT code", "energy_above_hull_meV_per_atom": 140, "magnetic_order": "none"}, "run_times": {"this_property": ["Our DFT code, r²SCAN single point with Bader charges (4 atoms, 13×13×13 k-mesh): 13 s on 4 vCPUs (AMD EPYC)."]}}